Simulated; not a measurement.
{"formula": "Y2ScPd3", "space_group": "P-3m1", "property": "optical response and colour of a metal", "method": {"name": "r²SCAN", "program": "dft", "known_error": "In our tests on 21 metals, its reflectance near 633 nm missed the measured one by 4 percentage points in the median, but by 19 to 28 in copper, TiN and AuAl₂, and in an earlier test by 38 in VN."}, "notes": ["The spectrum is that of independent particles, without local fields or spin–orbit coupling. The free electrons' damping isn't calculated, but taken as 0.1 eV. The transitions between bands are smeared by 0.1 eV, and their lifetimes, which would smooth peaks and dips, are left out.", "A reflectance is a flat surface's at normal incidence, and the colour is that of its mirror reflection in daylight. They and ε are means over polarisations. The film is free-standing and has that mean ε, and the sunlight is AM1.5G. The sphere is far smaller than the wavelength, and a value for a range is a mean over photon energy.", "The lowest plasmon is taken as the first energy at which ε₁ rises through zero with an ε₂ under 2, or under 5 if that zero is sharp. The strongest peak of energy loss can lie far higher. Over 8 eV ε₁ often grazes zero, so the plasmon can be many eV wide, and another zero could have counted. Its energy hasn't been tested against measurement."], "structure": {"cell": {"a": 4.852, "c": 11.944}, "sites": [["Y", "1a", 0, 0, 0], ["Y", "1b", 0, 0, 0.5], ["Y", "2d", "1/3", "2/3", 0.1728], ["Sc", "2d", "1/3", "2/3", 0.6633], ["Pd", "2c", 0, 0, 0.257], ["Pd", "2d", "1/3", "2/3", 0.4179], ["Pd", "2d", "1/3", "2/3", 0.9023]], "relaxed_in": "r²SCAN", "starting_structure": "a calculated one from the Alexandria database"}, "values": {"unscreened_plasma_energy_of_free_electrons_eV": 5.64, "least_unscreened_plasma_energy_over_polarisations_eV": 5.34, "polarisation_of_plasmon_and_onset": "none, as they are those of the mean ε", "lowest_plasmon_eV": 10.99, "interband_onset_eV": null, "reflectance_percent": {"450 nm": 33, "550 nm": 47, "633 nm": 61, "650 nm": 63}, "permittivity_at_633_nm": {"ε1": -6.6, "ε2": 8.0}, "interband_ε2": {"0.5 eV": 14, "0.75 eV": 5.5, "1 eV": 7.1, "1.25 eV": 14, "1.5 eV": 13, "2 eV": 7.2, "3 eV": 4.5, "5 eV": 9.8}, "plasmonic_quality_−ε1/ε2_at_633_nm": 0.82, "colour_CIELAB": {"L*": 75, "a*": 6, "b*": 18, "C*": 19}, "sunlight_absorbed_by_an_opaque_piece_percent": 39, "daylight_through_a_10_nm_film_percent": 51, "width_of_hyperbolic_range_eV": 0.0, "absorption_of_a_small_sphere_in_water_um2_per_um3": {"400 to 700 nm": 34, "700 to 1350 nm": 7.3}, "mean_interband_ε2_from_800_to_2500_nm": 9.9}, "ground_state": {"method": "r²SCAN", "program": "dft", "energy_above_hull_meV_per_atom": 44, "magnetic_order": "none"}, "notes_on_the_results": {"notes": ["The free electrons' plasma energy is 5.64 eV (5.8 across c and 5.3 along c). The mean ε₁ first rises through zero at 2.79 eV, but with an ε₂ of 5.2 that is too damped to count as a plasmon. The lowest zero that is sharp, or has little loss, is the plasmon at 10.99 eV.", "Up to 8 eV, the mean ε₂ of the transitions between bands has local peaks of 14 at 1.4 eV and 12 at 4.6 eV. It is already over 1 at 0.3 eV, the lowest energy that is looked at, so no onset is given. A clear window, in which it stays under 1 just above the plasmon, is looked for only where the plasmon lies under 5 eV.", "Between 0.5 and 5 eV, a small sphere of it in water absorbs with its most prominent peak at 2.72 eV, where its cross-section for each volume is 40 μm² per μm³ and ε is −0.45 + 5.5i. By 5 eV that cross-section has risen further, to 50. The sphere's plasmon needs ε₁ near −3.5 and a small ε₂."]}, "run_times": {"this_property": ["r²SCAN single point with independent-particle optics (12 atoms, 243 k-points, 219 bands, k·p interpolation between the k-points): 3.0 min on 4 vCPUs (Intel Xeon)."]}}